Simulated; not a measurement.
{"formula": "Cu3RuO6", "space_group": "R-3", "property": "magnetic moments under pressure", "method": {"name": "r²SCAN, from cells of slightly less and more volume with the shape and atoms relaxed, at 0 K", "program": "dft", "known_error": "In our tests of r²SCAN on three strongly magnetic metals, the net moment's fall with pressure was within 12% of the measured one in two of them, but three times too small in YFe₂, and in 29 crystals whose d ln m/d ln V was 1 or more, another meta-GGA found no magnetic order in half, and typically differed by a factor of two in the rest."}, "notes": ["The remaining notes are on the crystal's structure and ground state.", "r²SCAN binds monovalent Cu in oxides too weakly against divalent Cu and the metal, by about 0.1 eV for each Cu atom in our test against measurement. So it makes Cu₂O unstable against CuO and Cu, though the real one is stable.", "Without a U, r²SCAN can turn an insulating oxide or halide with moments into a metal.", "r²SCAN can give a metal moments that are too large, or that the real one lacks, and can choose the wrong order."], "caution": "The crystal's structure or ground state is in some doubt; see the notes after the results.", "values": {"log_moment_slope_with_log_volume": 1.52, "hydrostatic_bulk_modulus_GPa": 173}, "structure": {"cell": {"a": 8.74, "c": 9.125}, "sites": [["Cu", "18f", 0.0324, 0.2909, 0.2], ["Ru", "3a", 0, 0, 0], ["Ru", "3b", 0, 0, 0.5], ["O", "18f", 0.0114, 0.8143, 0.6122], ["O", "18f", 0.0242, 0.8354, 0.1284]], "relaxed_in": "r²SCAN", "starting_structure": "a calculated one from the Alexandria database"}, "ground_state": {"method": "r²SCAN", "program": "dft", "energy_above_hull_meV_per_atom": 79, "magnetic_order": "ferrimagnetic"}, "notes_on_the_results": {"notes": ["With 2% less and more volume (steps of 0.02 in ln V), and the shape and atoms relaxed, in the same magnetic order, the pressure changes by +3.61 and −3.29 GPa, which is a bulk modulus of 173 GPa. Each 1% of volume changes a by 0.31% and c by 0.37%.", "The integral of the spin density's size, which is 0.31 μB per atom, changes by −3.13% when squeezed and by +2.96% when stretched, so d ln m/d ln V is 1.52. The net moment doesn't change.", "The remaining notes are on the crystal's structure and ground state.", "The Ru ions lie on a symmetry axis and, by a rough count from the net moment, may have their d level partly filled. Uniform strains that split it led to no clearly lower state, but no run started from a Jahn–Teller distortion that alternates from ion to ion. So r²SCAN could have missed a gap that needs such a distortion, or an order of the orbitals or charges.", "The ground state leaves out spin–orbit coupling, which is strong on Ru, and can change or remove the moments, and with them the order and any gap."]}, "run_times": {"this_property": ["r²SCAN relaxation in a fixed cell, 5 runs (20 atoms, 540 k-points, spin-polarised): from 34 s (1 step) to 53 s (4 steps) on 16 vCPUs (AMD EPYC), summing to 3.5 min."]}}